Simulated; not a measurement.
{"formula": "NaNbO3", "space_group": "Pmn2_1", "property": "Bader charges", "method": {"name": "r²SCAN, with Bader's analysis of the density", "program": "our DFT code", "known_error": "In our tests on over 100 crystals, our DFT code's and VASP's mean charges of an element differed by 0.01 e in the median, and by about 0.3 e at most, in perchlorates, where our DFT code's match a calculation with all the electrons."}, "notes": ["A Bader charge is not an oxidation state: in a salt it's usually smaller, and in an alloy it also counts how the atoms share the space.", "Our own script averages the atoms' charges, and gives any maximum of the density on a bond between two like atoms of a non-metal or metalloid to those atoms.", "The remaining notes are on the crystal's structure and ground state.", "The gap in r²SCAN is typically 20 to 30% too narrow, by our tests."], "structure": {"cell": {"a": 7.755, "b": 5.549, "c": 5.504}, "sites": [["Na", "2a", 0, 0.2131, 0], ["Na", "2a", 0, 0.7334, 0.4925], ["Nb", "4b", 0.2462, 0.7443, 0.0042], ["O", "2a", 0, 0.2628, 0.5398], ["O", "2a", 0, 0.7667, 0.9089], ["O", "4b", 0.2154, 0.959, 0.2661], ["O", "4b", 0.2165, 0.457, 0.1826]], "relaxed_in": "r²SCAN", "starting_structure": "a calculated one from the Materials Project"}, "values": {"mean_charges_e": {"Na": 0.89, "Nb": 2.88, "O": -1.26}, "mean_basin_volumes_Å3": {"Na": 8.1, "Nb": 9.0, "O": 14.1}}, "ground_state": {"method": "r²SCAN", "program": "our DFT code", "energy_above_hull_meV_per_atom": 0, "magnetic_order": "none"}, "run_times": {"this_property": ["Our DFT code, r²SCAN single point with Bader charges (20 atoms, 150 k-points): 31 s on 4 vCPUs (AMD EPYC)."]}}